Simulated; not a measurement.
{"formula": "La3Ag4Zn4", "space_group": "Immm", "property": "magnetic ground state among collinear orders", "method": {"name": "r²SCAN", "program": "dft", "known_error": "On metals with no moment on V to Ni or in an f shell in our tests, it told rightly whether a magnet has a net moment or is an antiferromagnet in 4 of 7, gave moments to 7 of 18 that have no magnetic order, and made weak magnets' moments several times too large. Its competing phases and elements may have used any of our builds. Put on one zero, their energies agreed within 0.13 meV per atom in nine of ten, but about one magnetic run in fifty ended in another state."}, "notes": ["The moments are spins alone, and a site's is that within a sphere whose radius is about 0.4 of its atom's shortest bond.", "A label such as La1 counts that element's sites, in the structure's order."], "caution": "Some of these results are doubtful; see the notes after them.", "structure": {"cell": {"a": 4.431, "b": 7.544, "c": 14.57}, "sites": [["La", "2a", 0, 0, 0], ["La", "4j", 0.5, 0, 0.3738], ["Ag", "8l", 0, 0.3099, 0.3288], ["Zn", "4h", 0, 0.1772, 0.5], ["Zn", "4i", 0, 0, 0.2205]], "relaxed_in": "r²SCAN", "starting_structure": "a calculated one from the Alexandria database"}, "values": {"magnetic_order": "ferromagnetic", "kind_of_order_is_decided_in_this_method": false, "net_moment_μB_per_formula_unit": 0.45, "magnetisation_T": 0.022, "site_moments_μB": {"La1": 0.03, "La2": 0.05}, "spin_polarisation_at_fermi_level_percent": -3, "list_of_orders": [{"order": "parallel spins", "energy_meV_per_magnetic_atom": -1.9}, {"order": "no moments", "energy_meV_per_magnetic_atom": 0}]}, "ground_state": {"method": "r²SCAN", "program": "dft", "energy_above_hull_meV_per_atom": 52}, "notes_on_the_results": {"notes": ["By their coarse meshes of k-points, the list's energies can be several meV off.", "The polarisation is averaged over about 0.1 eV, and is negative since it favours the minority spin.", "The magnetic order is undecided, since the lowest states are too close to rank with confidence. One of them has no moments, and the values are for another. DFT often gives a metal weak moments that the real one lacks, so this one's may not be real.", "No state is clearly lower than this one, of those found from eight collinear starts. The list's distances and energies, per La, are from rougher runs with fewer k-points, on the structure relaxed from parallel spins. With the full k-points, and relaxed only where that promised a gain, the best other state lies 1.1 meV per La higher. One rougher run, whose opposed spins are slight within the atomic spheres, ended 0.2 meV per La above parallel spins, and isn't counted among the other states."]}}